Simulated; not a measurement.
{"formula": "HfPt4Al3", "space_group": "R-3m", "property": "electric field gradients and quadrupole couplings", "method": {"name": "r²SCAN", "program": "dft", "known_error": "These runs use's own PAW data, which differ from the ground state's."}, "notes": ["The gradients are for atoms at rest. Vzz is the tensor's principal value of largest size. A coupling is the size of eQVzz/h, for the isotope's tabulated quadrupole moment Q (Stone, IAEA, INDC(NDS)-0833, 2021). A site's number counts its element's sites in the structure's order.", "Spin–orbit coupling is left out, which can move the gradients at and beside Hf and Pt. In our tests it moved some heavy elements' by next to nothing, and Bi's in Bi₂Se₃ by over half."], "caution": "Some of these results are doubtful; see the notes after them.", "structure": {"cell": {"a": 4.259, "c": 23.865}, "sites": [["Hf", "3a", 0, 0, 0], ["Pt", "6c", 0, 0, 0.1315], ["Pt", "6c", 0, 0, 0.3955], ["Al", "3b", 0, 0, 0.5], ["Al", "6c", 0, 0, 0.2479]], "relaxed_in": "r²SCAN", "starting_structure": "a calculated one from the Alexandria database"}, "values": {"sites": {"Hf": {"Vzz_1e21_V_per_m2": -5.58, "asymmetry": 0.0, "isotope": "177Hf", "quadrupole_coupling_size_MHz": 455, "highest_NQR_line_MHz": 97.4}, "Pt1": {"Vzz_1e21_V_per_m2": -1.31, "asymmetry": 0.0, "Vzz_axis": "along c (towards a neighbouring Al)"}, "Pt2": {"Vzz_1e21_V_per_m2": 7.78, "asymmetry": 0.0, "Vzz_axis": "along c (towards a neighbouring Al)"}, "Al1": {"Vzz_1e21_V_per_m2": -0.42, "asymmetry": 0.0, "isotope": "27Al", "quadrupole_coupling_size_MHz": 1.48, "highest_NQR_line_MHz": 0.444}, "Al2": {"Vzz_1e21_V_per_m2": 2.93, "asymmetry": 0.0, "isotope": "27Al", "quadrupole_coupling_size_MHz": 10.4, "highest_NQR_line_MHz": 3.11}}}, "ground_state": {"method": "r²SCAN", "program": "dft", "energy_above_hull_meV_per_atom": 107, "magnetic_order": "none"}, "notes_on_the_results": {"notes": ["By Löwdin's projections in the DFT code, Pt1's d orbitals hold 9.05 electrons, and dxy + dx²−y² − (dxz + dyz)/2 − dz² is +0.01, with z along the axis of Vzz; Pt2's d orbitals hold 8.99 electrons, and dxy + dx²−y² − (dxz + dyz)/2 − dz² is −0.06, with z along the axis of Vzz. These counts move charge from anions to cations, so they compare only between sites with like neighbours, and to about 0.03 electron. A positive imbalance makes Vzz more positive, but uneven p orbitals, which aren't counted, often outweigh it.", "The gradient at Pt1 and Pt2 is what is left of large parts that cancel.", "At Hf, Al1 and Al2, a coarser mesh of k-points may change the gradient by up to a quarter, or by 0.04 × 10²¹ V/m² where it is small.", "We haven't compared a gradient at Pt1 and Pt2 with measurement, so the known error doesn't cover it."]}, "run_times": {"this_property": ["r²SCAN single point with electric field gradients (8 atoms, 3,200 k-points): 79 s on 4 vCPUs (Intel Xeon).", "r²SCAN single point with electric field gradients on a coarser k-mesh as a check (8 atoms, 1,728 k-points): 78 s on 4 vCPUs (Intel Xeon).", "r²SCAN single point (8 atoms, 864 k-points): 21 s on 4 vCPUs (Intel Xeon).", "Together these used 12 vCPU-minutes."]}}